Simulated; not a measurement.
{"formula": "Ba2DyOsO6", "space_group": "Fm-3m", "property": "refractive index and optical absorption", "method": {"name": "r²SCAN by independent particles, moved to HSE06's gap, without excitons, local fields, phonons or spin–orbit coupling", "program": "our DFT code", "known_error": "We have no test on magnets or with 4f electrons held in the core, and in our tests on 54 other crystals with direct gaps over 1.2 eV, it missed the refractive index measured below the gap by 3% on average."}, "notes": ["Spin–orbit coupling, which is left out, may change the gap and this spectrum.", "Spin–orbit coupling, which is left out, may lower the onsets.", "The onsets share the error of HSE06's gap. In our one test on a magnet of a 4d or 5d metal HSE06's gap was about 2 eV wider than the measured one, and in 44 magnetic insulators of 3d metals it missed by 0.7 eV on average.", "The remaining notes are on the crystal's structure and ground state.", "Dy is calculated as trivalent, with its 4f electrons held in the core, so their moment and levels are left out. Its PAW file is pslibrary's, regenerated with an added f projector that was set by agreement with VASP.", "The ground state's values with spin–orbit coupling are our DFT code's without it, plus the changes that VASP finds in r²SCAN, since our DFT code can't add it with our PAW files that hold 4f electrons in the core.", "The magnetic orders were compared without spin–orbit coupling, which is strong on Os, and can change which is lowest.", "r²SCAN can choose the wrong magnetic order, or give one to a crystal that really has none."], "caution": "Some of these results are doubtful; see the notes after them.", "values": {"refractive_index_at_long_wavelengths": 2.22, "electronic_permittivity": 4.91, "refractive_index_at_589_nm": 2.37, "abbe_number": null, "onset_of_direct_absorption_at_1_per_μm_eV": 2.79, "onset_above_band_gap_eV": 0.9, "onset_of_direct_absorption_at_10_per_μm_eV": 2.88, "direct_absorption_at_589_nm_per_μm": 0, "efficiency_of_an_ideal_solar_cell_0.5_μm_thick_by_direct_absorption_percent": 6.2}, "structure": {"cell": {"a": 8.372}, "sites": [["Ba", "8c", 0.25, 0.25, 0.25], ["Dy", "4a", 0, 0, 0], ["Os", "4b", 0.5, 0.5, 0.5], ["O", "24e", 0.2653, 0, 0]], "relaxed_in": "r²SCAN", "starting_structure": "a calculated one from the Open Quantum Materials Database"}, "ground_state": {"method": "r²SCAN", "program": "our DFT code", "energy_above_hull_meV_per_atom": 0, "magnetic_order_without_4f_moments": "antiferromagnetic"}, "notes_on_the_results": {"notes": ["Every transition is moved up by 1.17 eV, which makes the least direct gap 2.15 eV, as in HSE06. The band gap in HSE06 is 1.88 eV, and without phonons nothing is absorbed between the two.", "The transition across r²SCAN's least direct gap is weak: its Kane energy 2|p|²/m is 0.03 eV, as a mean over polarisations. That is summed over the 2 transitions within about 0.03 eV of the lowest. The first transition at that point whose mean Kane energy is 1 eV or more lies 1.88 eV higher.", "Direct absorption that is under 1 per μm, but can still matter in a thick piece, begins at the least direct gap of 2.15 eV.", "The polarisations' onsets lie close together: their spread, from where one reaches 1 per μm to where all do, is 0.07 eV.", "Up to 9 eV, the mean ε₂, smoothed by 0.1 eV, has peaks of 6.8 at 3.0 eV, 6.5 at 5.2 eV, 1.7 at 6.7 eV and 7.6 at 8.5 eV.", "The mean index rises by 0.2292 from 656 to 486 nm, for an Abbe number of 6.0, which doesn't count, since the crystal absorbs at or near those wavelengths.", "Sunlight (AM1.5G) offers 17.3 mA/cm² above the band gap of 1.88 eV, of which a film 500 nm thick on a mirror, with no reflection at its front, absorbs 4.3 by direct transitions. With only the radiative loss of a perfect absorber with that gap, a film's efficiency would be 6.2%. That is as uncertain as the absorption near the edge.", "The shift exceeds the gap that it corrects, so the strength of the absorption near the edge is uncertain. Where that absorption is strong, the index is uncertain too, even at long wavelengths. In a magnet one shift for all transitions is crude, and those within an ion's own shell, which colour many such crystals, are missing. Its magnetic order, with its orbitals, has less symmetry than the given structure, and so adds to any difference between polarisations. Domains, or warmth, would average that part out. If p, d or f levels of Os form a band edge, spin–orbit coupling mixes them, which can brighten a weak or forbidden transition, though not one that parity forbids. The 4f electrons of Dy are held in the core, so every transition from or to them is missing, and the real crystal can absorb light below these onsets.", "The order of its spins splits polarisations that the given structure makes alike, so the spread of the onsets is unsure, and the birefringence may owe something to that order.", "The remaining notes are on the crystal's structure and ground state.", "Without a U, the gap in r²SCAN of a compound with moments on an open d shell can be several times too narrow."]}, "run_times": {"this_property": ["Our DFT code, HSE06 single point (20 atoms, 32 k-points, spin-polarised): 2.5 min on 16 vCPUs (Intel Xeon).", "Our DFT code, r²SCAN single point with independent-particle optics (20 atoms, 150 k-points, 75-point k-mesh for the optics, 185 bands, k·p interpolation between the k-points, spin-polarised): 87 s on 16 vCPUs (Intel Xeon).", "Our DFT code, r²SCAN single point with independent-particle optics (20 atoms, 150 k-points, 1 k-point for the optics, 67 empty bands, spin-polarised): 49 s on 16 vCPUs (Intel Xeon).", "Together these used 77 vCPU-minutes."]}}